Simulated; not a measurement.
{"material": "amorphous Ga₀.₇Ta₀.₃O₁.₈ on GaN", "family": "amorphous insulators on GaN and silicon carbide", "design": {"channel": "GaN", "host": "Ga", "guest": "Ta", "share": 0.3, "nitrogen": 0}, "what": "one periodic stack of amorphous Ga₀.₇Ta₀.₃O₁.₈ and GaN(0001), with two interfaces", "formula": "Ga148Ta12H18N120O81", "method": "Quenched from the melt with the learned potential PET-MAD, and partly relaxed in r²SCAN with the channel's inner planes held. The barriers use this stack's line-up, HSE06 edges for the channel, and dielectric-dependent PBE0 edges for the vibrating glass. The channel is two mirrored halves, whose backs are capped with hydrogen and face each other across a gap.", "check_against_measurements": {"summary": "Barriers for holes were compared with 18 photoemission values from three groups, mostly of simple oxides on GaN. A change of insulator within one group's values was 0.63 eV off, against 1.03 eV for predicting no change, but among the metal oxides alone it was hardly better than predicting no change. Barriers for electrons failed the same check (1.6 eV off, no better than no change), and oxynitrides, the interface's own dipole and the other properties are unchecked.", "properties": {"barrier for holes": {"bar": "missed, with an error in a change of 0.63 eV, where 0.5 was allowed and predicting no change gives 1.03", "least_change_taken_as_resolved": "0.65 eV"}}, "failed": {"barrier for electrons": "an error in a change of 1.63 eV, against a bar of 0.50 and 1.60 for predicting no change"}}, "caveats": ["The hybrid's gaps of these glasses can miss those of real films by about 2 eV either way. Silica's is 9.9 eV against a measured 8.9 (Afanas'ev and Stesmans, 2000), and MgO's barriers on GaN are 2.3 eV for holes and 0.1 for electrons, against a measured 1.2 and 2.8 (Supardan and colleagues, 2019)."], "caution": "Some of these results are doubtful; see the notes after them.", "against_photoemission": "This very pair wasn't compared. In the check's Ga₂O₃ on GaN, the insulator's conduction edge over the channel's valence edge is 0.38 eV below one group's measured value, and the barrier for holes is within 0.1 eV of one group's measured value. This design may miss by another amount.", "quench_ps": 13.8, "barriers_ev": {"electrons": 1.411, "holes": 1.086}, "r2scan_gap_at_one_k_point_ev": 2.389, "largest_force_left_ev_angstrom": 0.083, "structure_from_learned_potential": {"lattice_angstrom": [[9.567, 5.524, 0.0], [-9.567, 5.524, 0.0], [0.0, 0.0, 46.297]], "sites_fractional": [["Ga", 0.9963, 0.4976, 0.6054], ["Ga", 0.1609, 0.8269, 0.6047], ["Ga", 0.9934, 0.9946, 0.6037], ["Ga", 0.165, 0.3307, 0.606], ["Ga", 0.3287, 0.6627, 0.6035], ["Ga", 0.3253, 0.1571, 0.6071], ["Ga", 0.4968, 0.4998, 0.6053], ["Ga", 0.6618, 0.834, 0.6059], ["Ga", 0.4946, 0.9946, 0.6067], ["Ga", 0.6532, 0.3255, 0.6091], ["Ga", 0.8287, 0.6638, 0.6039], ["Ga", 0.8321, 0.1627, 0.6079], ["N", 0.1619, 0.662, 0.5911], ["N", 0.3294, 0.9948, 0.592], ["N", 0.1629, 0.1635, 0.5925], ["N", 0.3295, 0.4958, 0.5915], ["N", 0.4958, 0.8311, 0.5912], ["N", 0.491, 0.3277, 0.5928], ["N", 0.6625, 0.6674, 0.592], ["N", 0.829, 0.9992, 0.5916], ["N", 0.6642, 0.1646, 0.5948], ["N", 0.824, 0.4902, 0.5927], ["N", 0.9954, 0.8292, 0.5905], ["N", 0.9968, 0.3295, 0.593], ["Ga", 0.1659, 0.6662, 0.5494], ["Ga", 0.3332, 0.9996, 0.5501], ["Ga", 0.167, 0.1667, 0.5501], ["Ga", 0.333, 0.4992, 0.5496], ["Ga", 0.5, 0.8337, 0.5496], ["Ga", 0.4991, 0.3322, 0.5505], ["Ga", 0.6661, 0.6672, 0.5498], ["Ga", 0.8325, 0.0002, 0.5498], ["Ga", 0.6668, 0.167, 0.5512], ["Ga", 0.8316, 0.4977, 0.5504], ["Ga", 0.9996, 0.8328, 0.5491], ["Ga", 0.9995, 0.3325, 0.5504], ["N", 0.0, 0.5, 0.5361], ["N", 0.1667, 0.8333, 0.5361], ["N", 0.0, 0.0, 0.5361], ["N", 0.1667, 0.3333, 0.5361], ["N", 0.3333, 0.6667, 0.5361], ["N", 0.3333, 0.1667, 0.5361], ["N", 0.5, 0.5, 0.5361], ["N", 0.6667, 0.8333, 0.5361], ["N", 0.5, 0.0, 0.5361], ["N", 0.6667, 0.3333, 0.5361], ["N", 0.8333, 0.6667, 0.5361], ["N", 0.8333, 0.1667, 0.5361], ["Ga", 0.0, 0.5, 0.4938], ["Ga", 0.1667, 0.8333, 0.4938], ["Ga", 0.0, 0.0, 0.4938], ["Ga", 0.1667, 0.3333, 0.4938], ["Ga", 0.3333, 0.6667, 0.4938], ["Ga", 0.3333, 0.1667, 0.4938], ["Ga", 0.5, 0.5, 0.4938], ["Ga", 0.6667, 0.8333, 0.4938], ["Ga", 0.5, 0.0, 0.4938], ["Ga", 0.6667, 0.3333, 0.4938], ["Ga", 0.8333, 0.6667, 0.4938], ["Ga", 0.8333, 0.1667, 0.4938], ["N", 0.1667, 0.6667, 0.48], ["N", 0.3333, 1.0, 0.48], ["N", 0.1667, 0.1667, 0.48], ["N", 0.3333, 0.5, 0.48], ["N", 0.5, 0.8333, 0.48], ["N", 0.5, 0.3333, 0.48], ["N", 0.6667, 0.6667, 0.48], ["N", 0.8333, 1.0, 0.48], ["N", 0.6667, 0.1667, 0.48], ["N", 0.8333, 0.5, 0.48], ["N", 0.0, 0.8333, 0.48], ["N", 1.0, 0.3333, 0.48], ["Ga", 0.1667, 0.6667, 0.4377], ["Ga", 0.3333, 1.0, 0.4377], ["Ga", 0.1667, 0.1667, 0.4377], ["Ga", 0.3333, 0.5, 0.4377], ["Ga", 0.5, 0.8333, 0.4377], ["Ga", 0.5, 0.3333, 0.4377], ["Ga", 0.6667, 0.6667, 0.4377], ["Ga", 0.8333, 1.0, 0.4377], ["Ga", 0.6667, 0.1667, 0.4377], ["Ga", 0.8333, 0.5, 0.4377], ["Ga", 0.0, 0.8333, 0.4377], ["Ga", 1.0, 0.3333, 0.4377], ["N", 0.0, 0.5, 0.4239], ["N", 0.1667, 0.8333, 0.4239], ["N", 0.0, 0.0, 0.4239], ["N", 0.1667, 0.3333, 0.4239], ["N", 0.3333, 0.6667, 0.4239], ["N", 0.3333, 0.1667, 0.4239], ["N", 0.5, 0.5, 0.4239], ["N", 0.6667, 0.8333, 0.4239], ["N", 0.5, 0.0, 0.4239], ["N", 0.6667, 0.3333, 0.4239], ["N", 0.8333, 0.6667, 0.4239], ["N", 0.8333, 0.1667, 0.4239], ["Ga", 0.0, 0.5, 0.3816], ["Ga", 0.1667, 0.8333, 0.3816], ["Ga", 0.0, 0.0, 0.3816], ["Ga", 0.1667, 0.3333, 0.3816], ["Ga", 0.3333, 0.6667, 0.3816], ["Ga", 0.3333, 0.1667, 0.3816], ["Ga", 0.5, 0.5, 0.3816], ["Ga", 0.6667, 0.8333, 0.3816], ["Ga", 0.5, 0.0, 0.3816], ["Ga", 0.6667, 0.3333, 0.3816], ["Ga", 0.8333, 0.6667, 0.3816], ["Ga", 0.8333, 0.1667, 0.3816], ["N", 0.1667, 0.6667, 0.3678], ["N", 0.3333, 1.0, 0.3678], ["N", 0.1667, 0.1667, 0.3678], ["N", 0.3333, 0.5, 0.3678], ["N", 0.5, 0.8333, 0.3678], ["N", 0.5, 0.3333, 0.3678], ["N", 0.6667, 0.6667, 0.3678], ["N", 0.8333, 1.0, 0.3678], ["N", 0.6667, 0.1667, 0.3678], ["N", 0.8333, 0.5, 0.3678], ["N", 0.0, 0.8333, 0.3678], ["N", 1.0, 0.3333, 0.3678], ["H", 0.3333, 1.0, 0.3458], ["H", 0.1667, 0.1667, 0.3458], ["H", 0.3333, 0.5, 0.3458], ["H", 0.5, 0.8333, 0.3458], ["H", 0.6667, 0.6667, 0.3458], ["H", 0.6667, 0.1667, 0.3458], ["H", 0.8333, 0.5, 0.3458], ["H", 0.0, 0.8333, 0.3458], ["H", 1.0, 0.3333, 0.3458], ["Ga", 0.0034, 0.5056, 0.0004], ["Ga", 0.1702, 0.8422, 0.9989], ["Ga", 0.9985, 0.0015, 0.9999], ["Ga", 0.1671, 0.3348, 0.0018], ["Ga", 0.3316, 0.6696, 0.0002], ["Ga", 0.3341, 0.1752, 0.9983], ["Ga", 0.501, 0.5034, 0.0007], ["Ga", 0.6701, 0.8373, 0.0009], ["Ga", 0.5009, 0.0029, 0.007], ["Ga", 0.6661, 0.3393, 0.0006], ["Ga", 0.8347, 0.6685, 0.9995], ["Ga", 0.8362, 0.173, 0.9983], ["N", 0.1681, 0.675, 0.0135], ["N", 0.3363, 0.0089, 0.0136], ["N", 0.1666, 0.1662, 0.014], ["N", 0.3339, 0.5034, 0.0143], ["N", 0.503, 0.837, 0.0147], ["N", 0.4979, 0.3362, 0.0147], ["N", 0.6693, 0.6693, 0.0142], ["N", 0.8329, 0.0058, 0.0138], ["N", 0.6674, 0.1719, 0.0135], ["N", 0.8353, 0.503, 0.0137], ["N", 0.0015, 0.8348, 0.0138], ["N", 0.0012, 0.3388, 0.0145], ["Ga", 0.1668, 0.6679, 0.0558], ["Ga", 0.3319, 0.0013, 0.0565], ["Ga", 0.1668, 0.1663, 0.0559], ["Ga", 0.3336, 0.5002, 0.0562], ["Ga", 0.5005, 0.8322, 0.057], ["Ga", 0.4991, 0.3334, 0.0562], ["Ga", 0.6673, 0.6665, 0.0561], ["Ga", 0.8337, 0.0012, 0.0558], ["Ga", 0.669, 0.1691, 0.0565], ["Ga", 0.834, 0.5009, 0.0559], ["Ga", 0.0001, 0.8334, 0.0557], ["Ga", 0.0001, 0.3341, 0.0561], ["N", 0.0, 0.5, 0.0699], ["N", 0.1667, 0.8333, 0.0699], ["N", 0.0, 0.0, 0.0699], ["N", 0.1667, 0.3333, 0.0699], ["N", 0.3333, 0.6667, 0.0699], ["N", 0.3333, 0.1667, 0.0699], ["N", 0.5, 0.5, 0.0699], ["N", 0.6667, 0.8333, 0.0699], ["N", 0.5, 0.0, 0.0699], ["N", 0.6667, 0.3333, 0.0699], ["N", 0.8333, 0.6667, 0.0699], ["N", 0.8333, 0.1667, 0.0699], ["Ga", 0.0, 0.5, 0.1122], ["Ga", 0.1667, 0.8333, 0.1122], ["Ga", 0.0, 0.0, 0.1122], ["Ga", 0.1667, 0.3333, 0.1122], ["Ga", 0.3333, 0.6667, 0.1122], ["Ga", 0.3333, 0.1667, 0.1122], ["Ga", 0.5, 0.5, 0.1122], ["Ga", 0.6667, 0.8333, 0.1122], ["Ga", 0.5, 0.0, 0.1122], ["Ga", 0.6667, 0.3333, 0.1122], ["Ga", 0.8333, 0.6667, 0.1122], ["Ga", 0.8333, 0.1667, 0.1122], ["N", 0.1667, 0.6667, 0.126], ["N", 0.3333, 1.0, 0.126], ["N", 0.1667, 0.1667, 0.126], ["N", 0.3333, 0.5, 0.126], ["N", 0.5, 0.8333, 0.126], ["N", 0.5, 0.3333, 0.126], ["N", 0.6667, 0.6667, 0.126], ["N", 0.8333, 1.0, 0.126], ["N", 0.6667, 0.1667, 0.126], ["N", 0.8333, 0.5, 0.126], ["N", 0.0, 0.8333, 0.126], ["N", 1.0, 0.3333, 0.126], ["Ga", 0.1667, 0.6667, 0.1683], ["Ga", 0.3333, 1.0, 0.1683], ["Ga", 0.1667, 0.1667, 0.1683], ["Ga", 0.3333, 0.5, 0.1683], ["Ga", 0.5, 0.8333, 0.1683], ["Ga", 0.5, 0.3333, 0.1683], ["Ga", 0.6667, 0.6667, 0.1683], ["Ga", 0.8333, 1.0, 0.1683], ["Ga", 0.6667, 0.1667, 0.1683], ["Ga", 0.8333, 0.5, 0.1683], ["Ga", 0.0, 0.8333, 0.1683], ["Ga", 1.0, 0.3333, 0.1683], ["N", 0.0, 0.5, 0.1821], ["N", 0.1667, 0.8333, 0.1821], ["N", 0.0, 0.0, 0.1821], ["N", 0.1667, 0.3333, 0.1821], ["N", 0.3333, 0.6667, 0.1821], ["N", 0.3333, 0.1667, 0.1821], ["N", 0.5, 0.5, 0.1821], ["N", 0.6667, 0.8333, 0.1821], ["N", 0.5, 0.0, 0.1821], ["N", 0.6667, 0.3333, 0.1821], ["N", 0.8333, 0.6667, 0.1821], ["N", 0.8333, 0.1667, 0.1821], ["Ga", 0.0, 0.5, 0.2244], ["Ga", 0.1667, 0.8333, 0.2244], ["Ga", 0.0, 0.0, 0.2244], ["Ga", 0.1667, 0.3333, 0.2244], ["Ga", 0.3333, 0.6667, 0.2244], ["Ga", 0.3333, 0.1667, 0.2244], ["Ga", 0.5, 0.5, 0.2244], ["Ga", 0.6667, 0.8333, 0.2244], ["Ga", 0.5, 0.0, 0.2244], ["Ga", 0.6667, 0.3333, 0.2244], ["Ga", 0.8333, 0.6667, 0.2244], ["Ga", 0.8333, 0.1667, 0.2244], ["N", 0.1667, 0.6667, 0.2382], ["N", 0.3333, 1.0, 0.2382], ["N", 0.1667, 0.1667, 0.2382], ["N", 0.3333, 0.5, 0.2382], ["N", 0.5, 0.8333, 0.2382], ["N", 0.5, 0.3333, 0.2382], ["N", 0.6667, 0.6667, 0.2382], ["N", 0.8333, 1.0, 0.2382], ["N", 0.6667, 0.1667, 0.2382], ["N", 0.8333, 0.5, 0.2382], ["N", 0.0, 0.8333, 0.2382], ["N", 1.0, 0.3333, 0.2382], ["H", 0.3333, 1.0, 0.2603], ["H", 0.1667, 0.1667, 0.2603], ["H", 0.3333, 0.5, 0.2603], ["H", 0.5, 0.8333, 0.2603], ["H", 0.6667, 0.6667, 0.2603], ["H", 0.6667, 0.1667, 0.2603], ["H", 0.8333, 0.5, 0.2603], ["H", 0.0, 0.8333, 0.2603], ["H", 1.0, 0.3333, 0.2603], ["Ta", 0.8371, 0.6514, 0.7779], ["Ga", 0.4183, 0.9923, 0.8636], ["Ga", 0.2014, 0.182, 0.7694], ["O", 0.2112, 0.8979, 0.9608], ["O", 0.3539, 0.6933, 0.9621], ["Ga", 0.592, 0.9582, 0.7695], ["Ta", 0.4684, 0.5283, 0.8853], ["O", 0.1363, 0.0431, 0.8041], ["Ga", 0.8908, 0.9561, 0.8761], ["O", 0.4857, 0.8789, 0.8644], ["O", 0.0039, 0.79, 0.6898], ["O", 0.5616, 0.2197, 0.7933], ["O", 0.041, 0.0602, 0.7507], ["O", 0.0353, 0.3602, 0.7648], ["Ta", 0.7089, 0.2993, 0.8905], ["O", 0.9841, 0.9858, 0.9613], ["O", 0.2933, 0.1111, 0.6465], ["O", 0.5039, 0.5096, 0.6454], ["O", 0.6859, 0.6624, 0.7928], ["O", 0.8199, 0.2895, 0.8212], ["O", 0.6675, 0.8134, 0.9608], ["Ta", 0.1761, 0.9248, 0.9225], ["O", 0.6045, 0.4991, 0.9043], ["O", 0.1648, 0.898, 0.7375], ["O", 0.6782, 0.5872, 0.6992], ["O", 0.4473, 0.9805, 0.7547], ["O", 0.8163, 0.6377, 0.6429], ["O", 0.0225, 0.9439, 0.8547], ["O", 0.8114, 0.8505, 0.9062], ["O", 0.2943, 0.513, 0.6954], ["O", 0.5575, 0.8399, 0.8015], ["Ga", 0.7661, 0.4837, 0.7185], ["Ga", 0.1151, 0.9507, 0.6628], ["O", 0.2322, 0.603, 0.7478], ["Ta", 0.6712, 0.7398, 0.7186], ["O", 0.4603, 0.6535, 0.9088], ["Ga", 0.9247, 0.5907, 0.9369], ["Ga", 0.3293, 0.9282, 0.7224], ["O", 0.3327, 0.8103, 0.6952], ["Ga", 0.441, 0.3751, 0.7319], ["O", 0.8691, 0.5451, 0.7507], ["Ga", 0.4915, 0.674, 0.9476], ["O", 0.0249, 0.4492, 0.8652], ["O", 0.5959, 0.3151, 0.649], ["O", 0.8895, 0.1106, 0.806], ["Ga", 0.5232, 0.177, 0.7534], ["O", 0.6032, 0.3471, 0.7335], ["Ga", 0.5744, 0.8215, 0.8414], ["O", 0.442, 0.1001, 0.7053], ["O", 0.0904, 0.552, 0.8097], ["O", 0.0049, 0.1707, 0.858], ["Ga", 0.0531, 0.1332, 0.8209], ["O", 0.6149, 0.8243, 0.7496], ["O", 0.7931, 0.4999, 0.8081], ["Ga", 0.1825, 0.2329, 0.9325], ["Ga", 0.9931, 0.3406, 0.9453], ["Ga", 0.187, 0.5163, 0.7834], ["O", 0.5553, 0.762, 0.6928], ["Ga", 0.3418, 0.4277, 0.6678], ["O", 0.8449, 0.6771, 0.9588], ["Ga", 0.105, 0.3472, 0.8754], ["O", 0.1415, 0.3197, 0.9628], ["O", 0.016, 0.6974, 0.8471], ["O", 0.2493, 0.3405, 0.7413], ["O", 0.8403, 0.4274, 0.916], ["O", 0.348, 0.3566, 0.9124], ["Ga", 0.4361, 0.1936, 0.674], ["Ga", 0.5392, 0.6784, 0.7787], ["Ga", 0.8349, 0.9827, 0.663], ["O", 0.0313, 0.7458, 0.9143], ["O", 0.484, 0.9767, 0.6464], ["Ga", 0.008, 0.3464, 0.6624], ["O", 0.1964, 0.2932, 0.803], ["Ta", 0.5073, 0.3577, 0.9363], ["O", 0.1333, 0.0657, 0.9141], ["O", 0.6627, 0.8747, 0.6449], ["O", 0.173, 0.3481, 0.6466], ["Ta", 0.1667, 0.4391, 0.7255], ["O", 0.9758, 0.9723, 0.6433], ["O", 0.3412, 0.2169, 0.9584], ["O", 0.0101, 0.5015, 0.6454], ["O", 0.3187, 0.9633, 0.8974], ["O", 0.0122, 0.5128, 0.9598], ["O", 0.8324, 0.2039, 0.9602], ["O", 0.7615, 0.4312, 0.8598], ["O", 0.8717, 0.1662, 0.6486], ["Ta", 0.9531, 0.513, 0.8367], ["O", 0.5304, 0.5691, 0.7433], ["Ta", 0.025, 0.9287, 0.723], ["O", 0.5414, 0.6439, 0.8525], ["Ga", 0.8724, 0.2392, 0.7829], ["O", 0.4925, 0.3869, 0.8296], ["O", 0.4996, 0.5149, 0.9603], ["Ga", 0.3533, 0.4269, 0.8229], ["O", 0.7143, 0.1426, 0.762], ["O", 0.0677, 0.3004, 0.9129], ["O", 0.009, 0.7732, 0.7936], ["O", 0.2871, 0.4242, 0.861], ["O", 0.0075, 0.3499, 0.7013], ["Ga", 0.8203, 0.1409, 0.8435], ["Ga", 0.6633, 0.5001, 0.6632], ["O", 0.1257, 0.8043, 0.6436], ["Ta", 0.4538, 0.8165, 0.667], ["O", 0.4131, 0.3385, 0.6911], ["Ga", 0.8363, 0.8412, 0.9438], ["O", 0.8409, 0.7687, 0.7433], ["O", 0.5443, 0.2334, 0.9132], ["O", 0.3664, 0.56, 0.7972], ["O", 0.1289, 0.0608, 0.6944], ["O", 0.3476, 0.6684, 0.643], ["O", 0.8261, 0.4795, 0.6832], ["O", 0.7597, 0.9509, 0.8508], ["O", 0.2868, 0.9403, 0.8346], ["O", 0.6401, 0.3713, 0.9631], ["Ga", 0.9692, 0.6436, 0.6646], ["O", 0.3726, 0.2173, 0.7574], ["Ta", 0.1038, 0.881, 0.8279], ["Ta", 0.6219, 0.3268, 0.8249], ["O", 0.7741, 0.1813, 0.8806], ["O", 0.8311, 0.9122, 0.7], ["O", 0.5522, 0.1851, 0.8558]]}, "structure_after_r2scan": {"lattice_angstrom": [[9.567, 5.524, 0.0], [-9.567, 5.524, 0.0], [0.0, 0.0, 46.297]], "sites_fractional": [["Ga", 0.9981, 0.4968, 0.6055], ["Ga", 0.163, 0.8265, 0.6047], ["Ga", 0.9953, 0.9938, 0.6038], ["Ga", 0.1671, 0.3301, 0.606], ["Ga", 0.3307, 0.6623, 0.6036], ["Ga", 0.3271, 0.1566, 0.607], ["Ga", 0.4987, 0.4991, 0.6054], ["Ga", 0.6639, 0.8339, 0.6058], ["Ga", 0.4964, 0.9938, 0.6067], ["Ga", 0.6552, 0.325, 0.6088], ["Ga", 0.8308, 0.6632, 0.6041], ["Ga", 0.8342, 0.1621, 0.6079], ["N", 0.1638, 0.6614, 0.5912], ["N", 0.3313, 0.9944, 0.592], ["N", 0.1645, 0.1627, 0.5925], ["N", 0.3316, 0.4956, 0.5916], ["N", 0.4977, 0.8306, 0.5912], ["N", 0.4929, 0.3272, 0.5927], ["N", 0.6645, 0.6669, 0.5921], ["N", 0.8311, 0.9988, 0.5916], ["N", 0.6661, 0.1639, 0.5947], ["N", 0.8261, 0.4898, 0.5927], ["N", 0.9972, 0.8286, 0.5906], ["N", 0.9989, 0.329, 0.5929], ["Ga", 0.1662, 0.6662, 0.5495], ["Ga", 0.3334, 0.9995, 0.5501], ["Ga", 0.1671, 0.1666, 0.5502], ["Ga", 0.3332, 0.4992, 0.5497], ["Ga", 0.5002, 0.8337, 0.5497], ["Ga", 0.4992, 0.3322, 0.5505], ["Ga", 0.6663, 0.6673, 0.5499], ["Ga", 0.8328, 0.0002, 0.5498], ["Ga", 0.667, 0.1668, 0.5512], ["Ga", 0.8319, 0.4977, 0.5504], ["Ga", 0.9997, 0.8327, 0.5492], ["Ga", 0.9997, 0.3325, 0.5504], ["N", 0.0, 0.5, 0.5361], ["N", 0.1667, 0.8333, 0.5361], ["N", 0.0, 0.0, 0.5361], ["N", 0.1667, 0.3333, 0.5361], ["N", 0.3333, 0.6667, 0.5361], ["N", 0.3333, 0.1667, 0.5361], ["N", 0.5, 0.5, 0.5361], ["N", 0.6667, 0.8333, 0.5361], ["N", 0.5, 0.0, 0.5361], ["N", 0.6667, 0.3333, 0.5361], ["N", 0.8333, 0.6667, 0.5361], ["N", 0.8333, 0.1667, 0.5361], ["Ga", 0.0, 0.5, 0.4938], ["Ga", 0.1667, 0.8333, 0.4938], ["Ga", 0.0, 0.0, 0.4938], ["Ga", 0.1667, 0.3333, 0.4938], ["Ga", 0.3333, 0.6667, 0.4938], ["Ga", 0.3333, 0.1667, 0.4938], ["Ga", 0.5, 0.5, 0.4938], ["Ga", 0.6667, 0.8333, 0.4938], ["Ga", 0.5, 0.0, 0.4938], ["Ga", 0.6667, 0.3333, 0.4938], ["Ga", 0.8333, 0.6667, 0.4938], ["Ga", 0.8333, 0.1667, 0.4938], ["N", 0.1667, 0.6667, 0.48], ["N", 0.3333, 1.0, 0.48], ["N", 0.1667, 0.1667, 0.48], ["N", 0.3333, 0.5, 0.48], ["N", 0.5, 0.8333, 0.48], ["N", 0.5, 0.3333, 0.48], ["N", 0.6667, 0.6667, 0.48], ["N", 0.8333, 1.0, 0.48], ["N", 0.6667, 0.1667, 0.48], ["N", 0.8333, 0.5, 0.48], ["N", 0.0, 0.8333, 0.48], ["N", 1.0, 0.3333, 0.48], ["Ga", 0.1667, 0.6667, 0.4377], ["Ga", 0.3333, 1.0, 0.4377], ["Ga", 0.1667, 0.1667, 0.4377], ["Ga", 0.3333, 0.5, 0.4377], ["Ga", 0.5, 0.8333, 0.4377], ["Ga", 0.5, 0.3333, 0.4377], ["Ga", 0.6667, 0.6667, 0.4377], ["Ga", 0.8333, 1.0, 0.4377], ["Ga", 0.6667, 0.1667, 0.4377], ["Ga", 0.8333, 0.5, 0.4377], ["Ga", 0.0, 0.8333, 0.4377], ["Ga", 1.0, 0.3333, 0.4377], ["N", 0.0, 0.5, 0.4239], ["N", 0.1667, 0.8333, 0.4239], ["N", 0.0, 0.0, 0.4239], ["N", 0.1667, 0.3333, 0.4239], ["N", 0.3333, 0.6667, 0.4239], ["N", 0.3333, 0.1667, 0.4239], ["N", 0.5, 0.5, 0.4239], ["N", 0.6667, 0.8333, 0.4239], ["N", 0.5, 0.0, 0.4239], ["N", 0.6667, 0.3333, 0.4239], ["N", 0.8333, 0.6667, 0.4239], ["N", 0.8333, 0.1667, 0.4239], ["Ga", 0.0, 0.5, 0.3816], ["Ga", 0.1667, 0.8333, 0.3816], ["Ga", 0.0, 0.0, 0.3816], ["Ga", 0.1667, 0.3333, 0.3816], ["Ga", 0.3333, 0.6667, 0.3816], ["Ga", 0.3333, 0.1667, 0.3816], ["Ga", 0.5, 0.5, 0.3816], ["Ga", 0.6667, 0.8333, 0.3816], ["Ga", 0.5, 0.0, 0.3816], ["Ga", 0.6667, 0.3333, 0.3816], ["Ga", 0.8333, 0.6667, 0.3816], ["Ga", 0.8333, 0.1667, 0.3816], ["N", 0.1667, 0.6667, 0.3678], ["N", 0.3333, 1.0, 0.3678], ["N", 0.1667, 0.1667, 0.3678], ["N", 0.3333, 0.5, 0.3678], ["N", 0.5, 0.8333, 0.3678], ["N", 0.5, 0.3333, 0.3678], ["N", 0.6667, 0.6667, 0.3678], ["N", 0.8333, 1.0, 0.3678], ["N", 0.6667, 0.1667, 0.3678], ["N", 0.8333, 0.5, 0.3678], ["N", 0.0, 0.8333, 0.3678], ["N", 1.0, 0.3333, 0.3678], ["H", 0.3333, 1.0, 0.3458], ["H", 0.1667, 0.1667, 0.3458], ["H", 0.3333, 0.5, 0.3458], ["H", 0.5, 0.8333, 0.3458], ["H", 0.6667, 0.6667, 0.3458], ["H", 0.6667, 0.1667, 0.3458], ["H", 0.8333, 0.5, 0.3458], ["H", 0.0, 0.8333, 0.3458], ["H", 1.0, 0.3333, 0.3458], ["Ga", 0.0054, 0.5056, 0.0004], ["Ga", 0.1724, 0.8427, 0.9989], ["Ga", 0.0004, 0.0014, 0.9997], ["Ga", 0.1688, 0.3348, 0.0015], ["Ga", 0.3335, 0.6695, 0.9999], ["Ga", 0.3362, 0.1756, 0.9982], ["Ga", 0.5031, 0.5039, 0.0004], ["Ga", 0.6719, 0.8375, 0.0005], ["Ga", 0.5026, 0.0033, 0.0066], ["Ga", 0.6679, 0.3399, 0.0006], ["Ga", 0.8367, 0.6686, 0.9994], ["Ga", 0.8382, 0.1736, 0.9982], ["N", 0.1703, 0.6753, 0.0135], ["N", 0.3382, 0.0096, 0.0137], ["N", 0.1684, 0.1665, 0.0138], ["N", 0.3358, 0.5033, 0.0142], ["N", 0.5046, 0.8373, 0.0144], ["N", 0.4998, 0.3369, 0.0146], ["N", 0.6714, 0.6698, 0.014], ["N", 0.8347, 0.006, 0.0136], ["N", 0.6694, 0.1724, 0.0134], ["N", 0.8374, 0.5035, 0.0137], ["N", 0.0034, 0.8349, 0.0137], ["N", 0.0033, 0.3391, 0.0145], ["Ga", 0.167, 0.6679, 0.0557], ["Ga", 0.3322, 0.0015, 0.0564], ["Ga", 0.1669, 0.1663, 0.0558], ["Ga", 0.3337, 0.5001, 0.056], ["Ga", 0.5007, 0.8323, 0.0568], ["Ga", 0.4992, 0.3335, 0.0561], ["Ga", 0.6676, 0.6666, 0.056], ["Ga", 0.8338, 0.0012, 0.0556], ["Ga", 0.6691, 0.1691, 0.0563], ["Ga", 0.8343, 0.5012, 0.0559], ["Ga", 0.0001, 0.8333, 0.0556], ["Ga", 0.0004, 0.3341, 0.056], ["N", 0.0, 0.5, 0.0699], ["N", 0.1667, 0.8333, 0.0699], ["N", 0.0, 0.0, 0.0699], ["N", 0.1667, 0.3333, 0.0699], ["N", 0.3333, 0.6667, 0.0699], ["N", 0.3333, 0.1667, 0.0699], ["N", 0.5, 0.5, 0.0699], ["N", 0.6667, 0.8333, 0.0699], ["N", 0.5, 0.0, 0.0699], ["N", 0.6667, 0.3333, 0.0699], ["N", 0.8333, 0.6667, 0.0699], ["N", 0.8333, 0.1667, 0.0699], ["Ga", 0.0, 0.5, 0.1122], ["Ga", 0.1667, 0.8333, 0.1122], ["Ga", 0.0, 0.0, 0.1122], ["Ga", 0.1667, 0.3333, 0.1122], ["Ga", 0.3333, 0.6667, 0.1122], ["Ga", 0.3333, 0.1667, 0.1122], ["Ga", 0.5, 0.5, 0.1122], ["Ga", 0.6667, 0.8333, 0.1122], ["Ga", 0.5, 0.0, 0.1122], ["Ga", 0.6667, 0.3333, 0.1122], ["Ga", 0.8333, 0.6667, 0.1122], ["Ga", 0.8333, 0.1667, 0.1122], ["N", 0.1667, 0.6667, 0.126], ["N", 0.3333, 1.0, 0.126], ["N", 0.1667, 0.1667, 0.126], ["N", 0.3333, 0.5, 0.126], ["N", 0.5, 0.8333, 0.126], ["N", 0.5, 0.3333, 0.126], ["N", 0.6667, 0.6667, 0.126], ["N", 0.8333, 1.0, 0.126], ["N", 0.6667, 0.1667, 0.126], ["N", 0.8333, 0.5, 0.126], ["N", 0.0, 0.8333, 0.126], ["N", 1.0, 0.3333, 0.126], ["Ga", 0.1667, 0.6667, 0.1683], ["Ga", 0.3333, 1.0, 0.1683], ["Ga", 0.1667, 0.1667, 0.1683], ["Ga", 0.3333, 0.5, 0.1683], ["Ga", 0.5, 0.8333, 0.1683], ["Ga", 0.5, 0.3333, 0.1683], ["Ga", 0.6667, 0.6667, 0.1683], ["Ga", 0.8333, 1.0, 0.1683], ["Ga", 0.6667, 0.1667, 0.1683], ["Ga", 0.8333, 0.5, 0.1683], ["Ga", 0.0, 0.8333, 0.1683], ["Ga", 1.0, 0.3333, 0.1683], ["N", 0.0, 0.5, 0.1821], ["N", 0.1667, 0.8333, 0.1821], ["N", 0.0, 0.0, 0.1821], ["N", 0.1667, 0.3333, 0.1821], ["N", 0.3333, 0.6667, 0.1821], ["N", 0.3333, 0.1667, 0.1821], ["N", 0.5, 0.5, 0.1821], ["N", 0.6667, 0.8333, 0.1821], ["N", 0.5, 0.0, 0.1821], ["N", 0.6667, 0.3333, 0.1821], ["N", 0.8333, 0.6667, 0.1821], ["N", 0.8333, 0.1667, 0.1821], ["Ga", 0.0, 0.5, 0.2244], ["Ga", 0.1667, 0.8333, 0.2244], ["Ga", 0.0, 0.0, 0.2244], ["Ga", 0.1667, 0.3333, 0.2244], ["Ga", 0.3333, 0.6667, 0.2244], ["Ga", 0.3333, 0.1667, 0.2244], ["Ga", 0.5, 0.5, 0.2244], ["Ga", 0.6667, 0.8333, 0.2244], ["Ga", 0.5, 0.0, 0.2244], ["Ga", 0.6667, 0.3333, 0.2244], ["Ga", 0.8333, 0.6667, 0.2244], ["Ga", 0.8333, 0.1667, 0.2244], ["N", 0.1667, 0.6667, 0.2382], ["N", 0.3333, 1.0, 0.2382], ["N", 0.1667, 0.1667, 0.2382], ["N", 0.3333, 0.5, 0.2382], ["N", 0.5, 0.8333, 0.2382], ["N", 0.5, 0.3333, 0.2382], ["N", 0.6667, 0.6667, 0.2382], ["N", 0.8333, 1.0, 0.2382], ["N", 0.6667, 0.1667, 0.2382], ["N", 0.8333, 0.5, 0.2382], ["N", 0.0, 0.8333, 0.2382], ["N", 1.0, 0.3333, 0.2382], ["H", 0.3333, 1.0, 0.2603], ["H", 0.1667, 0.1667, 0.2603], ["H", 0.3333, 0.5, 0.2603], ["H", 0.5, 0.8333, 0.2603], ["H", 0.6667, 0.6667, 0.2603], ["H", 0.6667, 0.1667, 0.2603], ["H", 0.8333, 0.5, 0.2603], ["H", 0.0, 0.8333, 0.2603], ["H", 1.0, 0.3333, 0.2603], ["Ta", 0.8408, 0.6531, 0.7782], ["Ga", 0.4221, 0.9932, 0.864], ["Ga", 0.2079, 0.1822, 0.7689], ["O", 0.2154, 0.8978, 0.9609], ["O", 0.3558, 0.6895, 0.9618], ["Ga", 0.5967, 0.9582, 0.7692], ["Ta", 0.4725, 0.528, 0.885], ["O", 0.141, 0.0476, 0.8046], ["Ga", 0.892, 0.9526, 0.876], ["O", 0.4847, 0.8756, 0.8634], ["O", 0.006, 0.787, 0.69], ["O", 0.5668, 0.224, 0.7936], ["O", 0.0465, 0.0591, 0.7507], ["O", 0.0377, 0.3582, 0.7641], ["Ta", 0.7156, 0.2971, 0.8904], ["O", 0.9862, 0.9835, 0.961], ["O", 0.2952, 0.1105, 0.6462], ["O", 0.5076, 0.5082, 0.6454], ["O", 0.688, 0.6614, 0.7927], ["O", 0.8229, 0.2895, 0.8209], ["O", 0.6703, 0.813, 0.9605], ["Ta", 0.1797, 0.925, 0.9227], ["O", 0.6085, 0.4977, 0.9041], ["O", 0.1691, 0.8947, 0.7376], ["O", 0.6823, 0.5855, 0.6994], ["O", 0.4511, 0.9803, 0.7548], ["O", 0.8188, 0.6351, 0.643], ["O", 0.0274, 0.9403, 0.8565], ["O", 0.8109, 0.8467, 0.906], ["O", 0.2989, 0.5115, 0.6952], ["O", 0.5637, 0.8411, 0.8011], ["Ga", 0.7707, 0.4837, 0.7188], ["Ga", 0.1168, 0.9487, 0.663], ["O", 0.238, 0.601, 0.7477], ["Ta", 0.6752, 0.7392, 0.7183], ["O", 0.4641, 0.6533, 0.9084], ["Ga", 0.9291, 0.59, 0.9366], ["Ga", 0.3345, 0.9275, 0.7224], ["O", 0.3369, 0.8078, 0.6954], ["Ga", 0.4464, 0.3735, 0.7317], ["O", 0.8718, 0.5452, 0.7512], ["Ga", 0.4948, 0.6727, 0.9471], ["O", 0.0319, 0.4496, 0.8646], ["O", 0.5987, 0.3127, 0.6486], ["O", 0.8923, 0.112, 0.8051], ["Ga", 0.5312, 0.1777, 0.7541], ["O", 0.6076, 0.3447, 0.7331], ["Ga", 0.5774, 0.8209, 0.8409], ["O", 0.4458, 0.096, 0.7043], ["O", 0.092, 0.5482, 0.8085], ["O", 0.01, 0.1719, 0.8568], ["Ga", 0.0582, 0.1409, 0.8195], ["O", 0.6182, 0.8241, 0.749], ["O", 0.7985, 0.5029, 0.8087], ["Ga", 0.1869, 0.2337, 0.9323], ["Ga", 0.9955, 0.3406, 0.9445], ["Ga", 0.1916, 0.5115, 0.7832], ["O", 0.5593, 0.7595, 0.6923], ["Ga", 0.3459, 0.4254, 0.6679], ["O", 0.8479, 0.6758, 0.9586], ["Ga", 0.1095, 0.3464, 0.875], ["O", 0.1441, 0.3197, 0.9625], ["O", 0.0254, 0.6989, 0.8466], ["O", 0.2547, 0.3388, 0.741], ["O", 0.8495, 0.4255, 0.916], ["O", 0.3531, 0.3566, 0.9122], ["Ga", 0.4389, 0.1904, 0.6736], ["Ga", 0.5429, 0.6784, 0.778], ["Ga", 0.8376, 0.9822, 0.6632], ["O", 0.0347, 0.7464, 0.9143], ["O", 0.4845, 0.9748, 0.6463], ["Ga", 0.0129, 0.3451, 0.6624], ["O", 0.2035, 0.2998, 0.8022], ["Ta", 0.5129, 0.3572, 0.936], ["O", 0.1371, 0.0661, 0.9141], ["O", 0.666, 0.8763, 0.6448], ["O", 0.1768, 0.3463, 0.6465], ["Ta", 0.1716, 0.4376, 0.7254], ["O", 0.9772, 0.9698, 0.6433], ["O", 0.3454, 0.2168, 0.9582], ["O", 0.0127, 0.4993, 0.6454], ["O", 0.324, 0.9634, 0.8981], ["O", 0.0158, 0.5128, 0.9599], ["O", 0.8367, 0.2031, 0.96], ["O", 0.7688, 0.4315, 0.8602], ["O", 0.876, 0.1657, 0.6484], ["Ta", 0.9594, 0.514, 0.8362], ["O", 0.5343, 0.5677, 0.7431], ["Ta", 0.0303, 0.9265, 0.7234], ["O", 0.5432, 0.6432, 0.852], ["Ga", 0.8744, 0.2413, 0.7824], ["O", 0.4979, 0.3882, 0.8304], ["O", 0.5045, 0.5148, 0.9601], ["Ga", 0.3613, 0.4307, 0.8229], ["O", 0.7157, 0.1439, 0.7616], ["O", 0.0712, 0.2993, 0.9125], ["O", 0.0105, 0.7791, 0.7939], ["O", 0.2916, 0.4231, 0.8608], ["O", 0.0117, 0.3493, 0.7012], ["Ga", 0.8248, 0.141, 0.843], ["Ga", 0.6667, 0.4971, 0.6635], ["O", 0.1273, 0.8028, 0.6435], ["Ta", 0.457, 0.8152, 0.6669], ["O", 0.4185, 0.3365, 0.6908], ["Ga", 0.8388, 0.8391, 0.9435], ["O", 0.8452, 0.7693, 0.7432], ["O", 0.5516, 0.233, 0.9136], ["O", 0.3724, 0.5631, 0.7972], ["O", 0.1333, 0.059, 0.6946], ["O", 0.3501, 0.667, 0.6431], ["O", 0.8289, 0.4777, 0.6832], ["O", 0.7629, 0.9504, 0.8506], ["O", 0.2927, 0.9477, 0.8349], ["O", 0.6456, 0.372, 0.963], ["Ga", 0.9717, 0.6414, 0.6648], ["O", 0.3776, 0.2143, 0.7569], ["Ta", 0.1087, 0.8853, 0.8284], ["Ta", 0.6281, 0.329, 0.8254], ["O", 0.7806, 0.1794, 0.8805], ["O", 0.8349, 0.912, 0.6999], ["O", 0.5594, 0.1861, 0.8563]]}, "definitions": "The barrier for holes is the channel's valence edge less the insulator's, and that for electrons is the insulator's conduction edge less the channel's. By our own rule, the glass's valence edge passes over one filled level for every 20 anions, which in oxides usually puts it 0.2 to 0.7 eV under the highest, and with nitrogen can put it further. Its conduction edge passes over up to as many empty levels that are spread over fewer than ten atoms.", "notes_on_the_results": {"known_limit": "Against 12 measured cases on GaN and SiC, ten of this method's conduction edges were within about 0.8 eV, as often high as low. MgO's was about 3 eV too low, and that of an oxide of Al and Ti 1.5 eV too high. So a change in the barrier for electrons between insulators was no better than predicting none. "}, "run_times": ["r²SCAN and HSE06 on the channel's crystal (4 atoms): 11 s on 16 vCPUs (Intel Xeon).", "melt, quench and vibrations of the glass with PET-MAD, 6 runs (112 atoms): 1,640 to 2,777 s each on 4 vCPUs (AMD EPYC).", "r²SCAN relaxation of the glass in the DFT code, 6 runs (112 atoms): 153 to 510 s each on 16 vCPUs (AMD EPYC, Intel Xeon).", "levels of the glass in the DFT code, once with HSE06 and twice with dielectric-dependent PBE0, 6 runs (112 atoms): 334 to 880 s each on 16 vCPUs (AMD EPYC, Intel Xeon).", "melt and quench of the insulator on the channel with PET-MAD, 10 runs (289 atoms): 1,078 to 2,201 s each on 16 vCPUs (AMD EPYC).", "r²SCAN relaxation of the stack in the DFT code, 10 runs (379 atoms): 323 to 962 s each on 16 vCPUs (AMD EPYC, Intel Xeon)."]}